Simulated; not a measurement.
{"step": "TiH(CH3)Cl2* → Ti(CH3)Cl2* + H*", "face": "γ-TiAl(110)", "about": "Part of a network of reactions for the thermal atomic layer deposition of TiAl on itself. The slab was cut from the crystal at rev-vdW-DF2's lattice (a = 2.808, c = 4.064 Å), and is 8.4 Å thick, with its lowest 57% of atoms held and Al outermost. Its indices are those of the usual four-atom cell, whose a is √2 times that one. In rev-vdW-DF2 it had the lowest surface energy, by only 1 to 3%, of 8 endings of 5 low-index faces that aren't polar, each in its smallest cell, at chemical potentials midway between those of the film's equilibria with its two neighbouring solids. In rev-vdW-DF2's tests of this slab with Cl, CO and an adatom, a finer k-mesh than the energies' moved an energy of adsorption by up to 0.02 eV (1.3%), a wider cell (where the site was the same) by 0.02 eV (1.4%), and more held layers by 0.09 eV (6.0%), where the percentages are of those energies' mean size. The film is taken to be this form of the crystal, though it may grow in another, or be amorphous. The clean slab has no moment in rev-vdW-DF2, but r²SCAN+rVV10 has a magnetic state that is 5 meV an atom lower, which isn't used.", "method": "Plane-wave PAW DFT in our DFT code. rev-vdW-DF2 made the structures and vibrations, from starts that learned potentials proposed, and r²SCAN+rVV10, optB88-vdW and RPBE are single points on those structures. optB88-vdW is close kin to rev-vdW-DF2, so their agreement shows little, and RPBE has no dispersion, so it binds large fragments too weakly. A star marks what is adsorbed. Each fragment is alone in its cell on a clean face, where a film that grows is crowded and rough. Energies are electronic, with no zero-point energy unless they say so. The slab is Al48Ti36, with its lowest 48 atoms held, in a cell of 1.37 nm² by 25 Å, with a dipole correction. Its k-mesh is 2×2 shifted for structures and 3×3 for energies, which are extrapolated from a Gaussian smearing of 0.2 eV. Each energy had a search for lower electronic states. rev-vdW-DF2's also tested for a magnet, and the other methods have spin only where it found one. Wavenumbers are with the slab held still, so by the reduced mass the stretch of a bond to one of its atoms is too low, by up to about half where that atom is much the lighter. Reactants and products are each at their lowest found, and apart, from runs that aren't among those timed here. Atoms count as bonded within 1.22 times the sum of their covalent radii plus 0.1 Å, and hollows of different stacking aren't told apart.", "search": "The learned potential PET-MAD began 18 scans and 40 guesses with the bonds half made, and refined the lowest, which it also tried at 24 other places. Another learned potential climbed from 32 copies of the lowest tops. DFT tried 4 of the lowest paths, and a lower one may exist. Moves between sites and conformers are taken to be faster than the step. One calculator jumped between all these structures, which is the likely cause of any warning on its trajectory's energy.", "known_errors": ["Against 15 barriers of small molecules on Ru, Rh, Ir and NiAl, derived from measurements (three are those of functionals that match molecular beams, one of them RPBE), the mean absolute error was 0.41 eV (46% of the mean size) in rev-vdW-DF2, 0.50 (55%) in r²SCAN+rVV10, 0.35 (39%) in optB88-vdW and 0.16 (18%) in RPBE. On average rev-vdW-DF2 put the 7 from the gas 0.56 eV (77%) too low, the 5 splittings on the surface 0.29 eV (31%) too low and the 3 recombinations 0.28 eV (22%) too high. In rev-vdW-DF2, 29 differences between them of over 0.2 eV (0.87 on average) were 58% off, and 86% had the right sign. So rev-vdW-DF2 missed our pass mark (0.2 eV and 25%, with differences under 50% off and 85% right in sign). RPBE met it. Trends between faces are barely tested. No measured case had a halogen, a precursor or a large ligand, or was on Mo or a silicide.", "In all 26 whole reactions that were checked against tabulated enthalpies (of metal halides, carbonyls and RuO₄), all four methods put the way from the gaseous precursor to the film too far uphill, by a mean 1.6 to 1.9 eV a molecule (47% to 57% of the mean size). Their spread doesn't show this error, and how it's shared among the steps is unknown.", "A random 162 steps were searched again on PET-MAD alone, about three times as hard and from another seed. In rev-vdW-DF2 its top was over 0.1 eV lower (about 14% of a typical barrier) in 24, and that much higher in 11. Only 10 of the lower ones were converged saddles that lead to the products, and those were at most 0.5 eV lower.", "As a test of the program alone, VASP made r²SCAN+rVV10 single points on the same structures for 1099 steps of smaller fragments without spin. Its barriers differed from our DFT code's by a mean 0.004 eV (0.6% of their mean size), and by at most 0.03."], "outcome": "The top is a saddle that was converged on DFT's forces, with a negative curvature along its mode. DFT relaxations from its two sides gave the structures before and after it. Those could stop at 0.05 eV/Å, so either may be a shelf and no true minimum.", "top_above_the_reactants_eV": {"rev-vdW-DF2": 0.49, "r²SCAN+rVV10": 0.53, "optB88-vdW": 0.55, "RPBE": 0.53, "range": "0.06 eV, 11% of their mean size (0.06 eV without RPBE)"}, "reaction_energy_eV": {"rev-vdW-DF2": 0.0, "r²SCAN+rVV10": 0.02, "optB88-vdW": 0.04, "RPBE": 0.0, "range": "0.04 eV, of values near zero (0.04 eV without RPBE)", "signs": "too near zero to tell"}, "rates": {"about": "By transition-state theory, at kT/h over the highest in free energy of the top and the two sides, with no tunnelling, diffusion or count of equivalent paths. Where two fragments meet, a constant is per site, and is to be multiplied by both coverages. The adsorbate's atoms vibrate harmonically on a rigid slab, with imaginary modes and those under 50 cm⁻¹ raised to that, which understates the entropy of what is loosely bound.", "°C": [200, 300, 400], "forward": {"rev-vdW-DF2_zero_point_change_to_the_top_eV": -0.08, "rev-vdW-DF2_prefactor_over_the_top_at_300_°C_per_s": "2.8e+13", "log10_rate_constant_per_s": {"rev-vdW-DF2": [8.9, 9.8, 10.4], "r²SCAN+rVV10": [8.6, 9.5, 10.1], "optB88-vdW": [8.3, 9.3, 10.0], "RPBE": [8.6, 9.5, 10.2], "range": [0.6, 0.5, 0.4], "range_without_RPBE": [0.6, 0.5, 0.4]}}, "backward": {"rev-vdW-DF2_zero_point_change_to_the_top_eV": -0.05, "rev-vdW-DF2_prefactor_over_the_top_at_300_°C_per_s": "1.4e+13", "log10_rate_constant_per_s": {"rev-vdW-DF2": [8.3, 9.2, 9.8], "r²SCAN+rVV10": [8.2, 9.1, 9.8], "optB88-vdW": [8.1, 9.0, 9.7], "RPBE": [8.0, 8.9, 9.6], "range": [0.3, 0.3, 0.2], "range_without_RPBE": [0.2, 0.2, 0.1]}}}, "in_rev-vdW-DF2": {"apart": {"TiH(CH3)Cl2*": "Ti to 4 Al and 1 Ti; C to 1 Al; Cl to 1 Al (×2); H to 1 Al", "Ti(CH3)Cl2*": "Ti to 4 Al and 1 Ti; C to 1 Al; Cl to 1 Al (×2)", "H*": "H to 1 Al and 2 Ti"}, "along_the_path": {"before": {"eV_against_the_top_on_the_structures_mesh": -0.16, "parting_Ti1–H8_Å": 1.89, "bonded": "Ti to 4 Al and 2 Ti; C to 1 Al; Cl to 1 Al (×2); H to 1 Ti"}, "top": {"eV_against_the_top_on_the_structures_mesh": 0.0, "parting_Ti1–H8_Å": 2.47, "bonded": "Ti to 4 Al and 1 Ti; C to 1 Al; Cl to 1 Al (×2); H to 1 Ti"}, "after": {"eV_against_the_top_on_the_structures_mesh": -0.09, "parting_Ti1–H8_Å": 3.19, "bonded": "Ti to 4 Al and 1 Ti; C to 1 Al; Cl to 1 Al (×2); H to 1 Al and 1 Ti"}}, "at_the_top": {"bonds_to_the_slab_Å": {"Ti1–Al(s)": [2.62, 2.86, 2.94, 3.25], "Ti1–Ti(s)": [2.7], "C2–Al(s)": [2.14], "Cl6–Al(s)": [2.46], "Cl7–Al(s)": [2.54], "H8–Ti(s)": [1.86]}, "own_bonds_Å": {"Ti1–C2": 2.3, "C2–H3": 1.11, "C2–H4": 1.12, "C2–H5": 1.1, "Ti1–Cl6": 2.37, "Ti1–Cl7": 2.37}, "bader_charge_e": -1.71, "bader_charges_e": {"Ti1": 1.15, "C2": -0.7, "H3": 0.01, "H4": -0.01, "H5": 0.04, "Cl6": -0.75, "Cl7": -0.73, "H8": -0.7}, "work_function_eV": {"clean": 4.29, "with_it": 4.35}, "d_band_centre_of_the_bonded_atoms_when_clean_eV": 1.13, "largest_move_of_a_slab_atom_Å": 0.25, "wavenumbers_cm-1": "460i 58 69 87 116 130 161 173 179 235 285 299 338 406 604 617 686 1215 1333 1346 1398 2808 2923 3030", "structure_Å": "Ti1 0.00 0.00 1.41; C2 -1.90 -1.01 2.24; H3 -2.36 -2.01 2.22; H4 -1.05 -1.13 2.97; H5 -2.61 -0.31 2.69; Cl6 1.99 -0.69 2.51; Cl7 -0.91 1.94 2.44; H8 -0.52 -2.26 0.57; Ti(s) 0.17 0.43 -1.25; Al(s) 2.36 -0.93 0.09; Al(s) -2.04 -0.98 0.10; Al(s) 2.25 1.84 -0.03; Al(s) -1.81 1.89 0.07; Ti(s) 0.18 -2.30 -1.15"}}, "doubts": ["Some of these results are doubtful; see the notes after them."], "notes_on_the_results": {"doubts": ["Ti(CH3)Cl2* has a moment, but r²SCAN+rVV10 would make the whole slab a magnet. So that method ran without spin, and its energy includes rev-vdW-DF2's change with spin, of -0.01 eV.", "Ti(CH3)Cl2* has a moment in RPBE that differs from rev-vdW-DF2's by over 2 μB, so that energy may include the slab's own magnetism."]}, "run_times": ["a search for a fragment's poses with the learned potential PET-MAD (92 atoms): 980 s on 16 vCPUs (Intel Xeon).", "a search for a step's saddles with the learned potential PET-MAD (92 atoms): 1,105 s on 16 vCPUs (AMD EPYC).", "rev-vdW-DF2 search for a saddle and its ends in our DFT code, with the learned potential PET-MAD choosing the steps, 2 runs (92 atoms): 280 to 1,555 s each on 16 vCPUs (AMD EPYC, Intel Xeon).", "rev-vdW-DF2 relaxation of a slab in our DFT code (84 atoms): 24 s on 16 vCPUs (AMD EPYC).", "rev-vdW-DF2 single point on a slab in our DFT code, with a search for lower electronic states, 3 runs (84 to 92 atoms): 22 to 466 s each on 16 vCPUs (AMD EPYC, Intel Xeon).", "r²SCAN+rVV10 single point on a slab in our DFT code, with a search for lower electronic states, 2 runs (84 to 92 atoms): 85 to 171 s each on 16 vCPUs (AMD EPYC).", "optB88-vdW single point on a slab in our DFT code, with a search for lower electronic states, 2 runs (84 to 92 atoms): 35 to 124 s each on 16 vCPUs (AMD EPYC).", "RPBE single point on a slab in our DFT code, with a search for lower electronic states, 2 runs (84 to 92 atoms): 26 to 150 s each on 16 vCPUs (AMD EPYC, Intel Xeon).", "searches for saddles and their ends with a learned potential, and not DFT (92 atoms): 27 s on one shared H100.", "rev-vdW-DF2 force constants of an adsorbate by finite differences in our DFT code, 2 runs (92 atoms): 640 to 990 s each on 16 vCPUs (Intel Xeon)."]}